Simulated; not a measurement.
{"formula": "Sb8Se3S9", "space_group": "P-1", "property": "point defect", "of": {"defect": "Se on S's site", "site": ["S", "2i", 0.0633, 0.0613, 0.3783]}, "method": {"name": "r²SCAN+rVV10 supercell at one k-point, searched from several starting structures in PBEsol, corrected for its size, and set against HSE06's band edges", "program": "VASP 6.6.1, with our DFT code for the band edges and the permittivity, and pydefect 0.10.1 for the correction", "known_error": "This sort of defect wasn't checked systematically, but donors' levels deeper than 0.1 eV were 0.4 eV from measured ones on average, and anion vacancies' 0.6 eV; formation energies were 0.5 eV off for Schottky and Frenkel pairs, nearly all in halides, and a like calculation of neutral oxygen vacancies was 0.8 eV off."}, "notes": ["The remaining notes are on the crystal's structure and ground state.", "The gap in r²SCAN+rVV10 is typically 20 to 30% too narrow, by our tests."], "caution": "Some of these results are doubtful; see the notes after them.", "structure": {"cell": {"a": 7.746, "b": 11.295, "c": 12.222, "alpha": 90.31, "beta": 108.35, "gamma": 90}, "sites": [["Sb", "2i", 0.0511, 0.4671, 0.3536], ["Sb", "2i", 0.113, 0.3342, 0.9701], ["Sb", "2i", 0.1396, 0.8228, 0.5312], ["Sb", "2i", 0.2049, 0.96, 0.1508], ["Sb", "2i", 0.3083, 0.0334, 0.8532], ["Sb", "2i", 0.3606, 0.168, 0.473], ["Sb", "2i", 0.3928, 0.6721, 0.0293], ["Sb", "2i", 0.4448, 0.5336, 0.6462], ["Se", "2i", 0.0186, 0.1958, 0.7832], ["Se", "2i", 0.0961, 0.8691, 0.944], ["Se", "2i", 0.2711, 0.3048, 0.2863], ["S", "2i", 0.0633, 0.0613, 0.3783], ["S", "2i", 0.1461, 0.3757, 0.5458], ["S", "2i", 0.187, 0.5591, 0.1204], ["S", "2i", 0.2284, 0.6893, 0.7044], ["S", "2i", 0.3143, 0.4431, 0.8739], ["S", "2i", 0.3492, 0.6203, 0.4515], ["S", "2i", 0.3983, 0.1231, 0.0468], ["S", "2i", 0.4345, 0.9414, 0.6212], ["S", "2i", 0.4776, 0.8063, 0.2051]], "relaxed_in": "r²SCAN+rVV10", "starting_structure": "an ordered model of a disordered alloy, made by putting other elements into a structure from the Materials Project or the Crystallography Open Database and relaxing it with the learned potential PET-OMat"}, "values": {"host_band_gap_eV": 1.68, "stable_charges": [2, 0, -2], "transition_levels": [{"charges": "+2/0", "above_valence_band_eV": 0.09, "below_conduction_band_eV": 1.59}, {"charges": "0/-2", "above_valence_band_eV": 1.47, "below_conduction_band_eV": 0.21}], "formation_energy_with_fermi_level_at_valence_band_top_eV": {"+2": -0.17, "0": 0.01, "-1": 2.02, "-2": 2.95}, "formation_energy_with_fermi_level_in_mid_gap_eV": 0.01, "growth_for_these_energies": {"favours_the_defect": "most", "chemical_potentials_from_elements_at_0_K_eV": {"Se": 0.0, "S": -0.05}, "in_equilibrium_with": ["solid Sb₂Se₃ from the Materials Project"]}}, "ground_state": {"method": "r²SCAN+rVV10", "program": "our DFT code", "energy_above_hull_meV_per_atom": 4, "magnetic_order": "none"}, "notes_on_the_results": {"notes": ["Charges from +2 to −2 were calculated, in a supercell of 80 atoms whose images lie 12.2 Å apart. There, at one mean-value k-point, away from Γ, VASP relaxed 18 defect structures with PBEsol, and then, with r²SCAN+rVV10, the best at each charge that the defect held. A relaxation stops, often at its first step in the second functional, once it is predicted to gain under 4 meV more in the first or 8 meV in the second, and that gain is counted. One that runs out of steps may have up to 50 meV left. The size correction (after Kumagai and Oba) uses a static permittivity of 12 to 106 by axis. Of three sites it is on the one that is lowest at a charge of 0, by 0.03 and 0.07 eV in PBEsol. Its other charges were started only there, and on another site its levels may differ. Of the nine sites that S has, only three were calculated.", "Aligned by the mean electrostatic potential, HSE06's valence-band top lies 0.23 eV below r²SCAN+rVV10's, and its conduction-band bottom 0.16 eV above r²SCAN+rVV10's, whose gap is 1.29 eV with the supercell's settings. These values leave out spin–orbit coupling, which narrows the ground state's gap by 0.04 eV. Unless it is said below, a deep level stays put while those edges move, so its depth changes by that edge's shift.", "The level (+2/0) takes more than one electron at once (negative U), and there the charge +1 lies at most 0.09 eV higher (as 0 with a free hole). The level (0/−2) takes more than one electron at once (negative U), and there the charge −1 lies 0.54 eV higher.", "At a charge of 0, it has 3 Sb at 2.67 to 3.22 Å, where S had 3 Sb at 2.53 to 3.23 Å. At a charge of +2, it has 1 S at 2.25 Å and 1 Sb at 2.75 Å, where S had 2 Sb at 2.54 Å (of which 1 Sb is now 2.88 Å away), and lies 0.5 Å off the site, and one S atom has moved 0.9 Å towards the defect's site. At a charge of −2, it has 2 Sb at 2.55 to 3.08 Å, where S had 2 Sb at 2.54 Å (of which 1 Sb is now 3.37 Å away), and lies 0.3 Å off the site, and 2 Sb atoms have moved 0.7 to 0.9 Å off their sites.", "These energies put the crystal 4 meV per atom above its competing phases of other formulas, which is within the functional's error, so it is taken as level with them, which narrows the chemical potentials' range or fixes them.", "That near the valence-band top, and at so high a charge, (+2/0) may not lie in the gap at all, given the error of the correction for the cell's size. That near the conduction-band bottom, and at so high a charge, (0/−2) may not lie in the gap at all, given the error of the correction for the cell's size.", "With the Fermi level less than 0.09 eV above the valence-band top, or less than 0.21 eV below the conduction-band bottom, its energy is below zero, so it would form until it had pushed the Fermi level back.", "The level (+2/0) lies inside r²SCAN's own valence band, and would leave the gap if it moved with that edge to HSE06's. An electron that might trap itself beside it wasn't sought. Only the nearest neighbours are listed, so longer bonds may be left out."]}, "run_times": {"this_property": ["Our DFT code, r²SCAN single point, 2 runs (40 atoms): 12 s (12 k-points) and 31 s (45 k-points) on 16 vCPUs (AMD EPYC).", "Our DFT code, r²SCAN single point with band energies, 6 runs (40 atoms): from 18 s (12 k-points, bands at 15 k-points) to 62 s (12 k-points, bands at 69 k-points) on 16 vCPUs (AMD EPYC), summing to 3.8 min.", "Our DFT code, HSE06 single point with band energies (40 atoms, 6 k-points, bands at 5 k-points): 7.8 min on 32 vCPUs (AMD EPYC).", "Our DFT code, r²SCAN DFPT Γ-point phonons, permittivity and Born charges with their ground state (40 atoms, 24 k-points, further k-points of its own for the field's response): 13 min on 16 vCPUs (AMD EPYC).", "Our DFT code, r²SCAN DFPT Γ-point phonons with their ground state (40 atoms, 90 k-points): 33 min on 16 vCPUs (AMD EPYC).", "pydefect, finite-size charge corrections, 18 runs: 3 to 4 s each on 4 vCPUs (AMD EPYC), summing to 65 s.", "Its runs, timed or not, include those on the perfect crystal, and any on an element, but not those behind its hull of competing phases."]}}